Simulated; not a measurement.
{"formula": "MoS2", "space_group": "R3m", "property": "a dopant's or impurity's charge states, levels and formation energy", "of": {"defect": "As on S's site", "site": ["S", "3a", 0, 0, 0.417]}, "series": ["Guests on S's site in MoS2 (R3m)", "As on S's site in different crystals"], "results": {"r²SCAN+rVV10": {"method": {"name": "r²SCAN+rVV10 supercell at one k-point, searched from several starting structures in PBEsol, corrected for its size, and set against HSE06's band edges, with the energies of the states that are stable or nearly so from a larger supercell of 96 atoms at four k-points", "program": "VASP 6.6.1 for the supercells and the alignment of the band edges, and our DFT code for the host's permittivities, gap in HSE06 and competing phases, with our own scripts for the search, the relaxations and the size correction", "known_error": "As it's run here, 23 levels of single acceptors were 0.20 eV from measured ones on average, or 48% of their mean depth, and mostly too deep. It gave no value for 1 more, which may be the harder ones. The tests of the method as it's run here weren't blind: the calculation, and our rules for which values count, were refined after results on those cases had been seen, though nothing was fitted to them. With earlier builds and no larger supercell, a blind test missed our pass mark on 15 acceptors, whose depths were 0.20 eV from measured ones on average (75% of the mean depth), and mostly too large. Formation energies were checked only for 8 interstitial 3d metals in Si, and were 0.43 eV (16%) from measured ones on average, and mostly too low.", "formation_energies": "They are VASP's, all shifted by under 0.01 eV, which is our DFT code's difference from it on single points at a charge of −1, each with its own elements. That is because VASP's PAW files here are lighter."}, "values": {"host_band_gap_in_HSE06_eV": 1.43, "stable_charges": [0, -1], "transition_levels": [{"charges": "0/-1", "rests_on": "a hydrogen-like model with r²SCAN's band mass", "above_valence_band_eV": 0.08, "below_conduction_band_eV": 1.34, "kind": "shallow acceptor"}], "formation_energy_with_fermi_level_at_valence_band_top_eV": {"0": 0.91, "-1": 1.0}, "formation_energy_with_fermi_level_in_mid_gap_eV": 0.28, "growth_for_these_energies": {"favours_the_defect": "most", "chemical_potentials_from_elements_at_0_K_eV": {"As": -0.19, "S": -1.23}, "in_equilibrium_with": ["solid MoAs₂ from the Materials Project"]}}, "bader_charges": {"method": "Bader's partition of r²SCAN+rVV10's density in our DFT code, on VASP's structures and spins, in units of e. They are usually much smaller than formal charges.", "by_the_cell's_charge": {"−1": {"guest": -0.29, "atom_that_it_replaces": -0.66, "nearest_neighbours": [{"element": "Mo", "count": 3, "mean_charge": 1.19, "in_the_perfect_crystal": 1.33}]}}}, "second_code": {"method": "Our DFT code repeated the stable states in r²SCAN+rVV10 as single points on VASP's structures and spins, with its own PAW files and its own energies of the elements. It then searched each for a lower electronic state, with the spin free and the atoms held. The structures, the band edges, any change in a larger supercell and any hydrogen-like estimate are taken from the first calculation, so those aren't checked.", "formation_energy_from_the_elements_in_mid_gap": {"VASP_eV": 1.32, "dft_eV": 1.32, "difference_as_percent": 0.3}, "search_by_charge": {"−1": "It found no state more than 0.05 eV lower."}}}, "HSE06": {"method": {"name": "HSE06 supercell at one k-point, with the atoms relaxed from where r²SCAN+rVV10 left them after a search in PBEsol, and corrected for its size, with r²SCAN+rVV10's changes of energy in a larger supercell of 96 atoms at four k-points", "program": "Our DFT code, after the semilocal runs in VASP 6.6.1, with our own scripts for the search, the relaxations and the size correction", "known_error": "As it's run here, 22 levels of single acceptors were 0.12 eV from measured ones on average, or 29% of their mean depth. It gave no value for 2 more, which may be the harder ones. The tests of the method as it's run here weren't blind: the calculation, and our rules for which values count, were refined after results on those cases had been seen, though nothing was fitted to them."}, "values": {"host_band_gap_eV": 1.3, "stable_charges": [0, -1], "transition_levels": [{"charges": "0/-1", "rests_on": "a hydrogen-like model with r²SCAN's band mass", "above_valence_band_eV": 0.08, "below_conduction_band_eV": 1.21, "kind": "shallow acceptor"}]}}, "DD-RSH-CAM": {"method": {"name": "DD-RSH-CAM supercell at one k-point, with the atoms relaxed from where r²SCAN+rVV10 left them after a search in PBEsol, and corrected for its size, with r²SCAN+rVV10's changes of energy in a larger supercell of 96 atoms at four k-points", "program": "Our DFT code, after the semilocal runs in VASP 6.6.1, with our own scripts for the search, the relaxations and the size correction", "known_error": "As it's run here, 20 levels of single acceptors were 0.53 eV from measured ones on average, or 122% of their mean depth, and mostly too deep. We count that as a miss. It gave no value for 4 more, which may be the harder ones. The tests of the method as it's run here weren't blind: the calculation, and our rules for which values count, were refined after results on those cases had been seen, though nothing was fitted to them."}, "values": {"host_band_gap_eV": 1.32, "stable_charges": [0, -1], "transition_levels": [{"charges": "0/-1", "rests_on": "a hydrogen-like model with r²SCAN's band mass", "above_valence_band_eV": 0.08, "below_conduction_band_eV": 1.24, "kind": "shallow acceptor"}]}}}, "agreement": "The functionals r²SCAN+rVV10, HSE06 and DD-RSH-CAM agree that this defect can turn negative (an acceptor level), and that it is stable at a charge of 0 and −1. A level counts here however deep it is, and needn't dope the crystal. The one level that can be compared is (0/−1): r²SCAN+rVV10, HSE06 and DD-RSH-CAM make it shallow by the same hydrogen-like model, and differ by under 1% of the gap. These results aren't independent: the hybrids start from r²SCAN+rVV10's structures and spins, or from each other's, and try no other charge, and r²SCAN+rVV10 takes HSE06's band edges.", "formation_energy_from_the_elements_in_mid_gap": {"about": "The guest comes from its element at 0 K, and any atom that it replaces returns to its own, so no compound limits their chemical potentials. The Fermi level is in the middle of HSE06's gap, and each method has its own lowest charge there. The elements have r²SCAN's structures and magnetic orders in each method, but for weak moments and moves worth under 0.05 eV, and any change that r²SCAN found in a larger supercell is added in each. Unless it's noted otherwise, the r²SCAN and rev-vdW-DF2 values are VASP's, shifted by our DFT code's difference from it on single points in r²SCAN. The HSE06 value comes from the same code and supercells as its levels, with no dispersion forces. The rev-vdW-DF2 value comes from single points in VASP on r²SCAN's structures and spins, at each charge within 0.5 eV of the lowest in r²SCAN. HSE06's and rev-vdW-DF2's formation energies haven't been checked against measurements.", "r²SCAN+rVV10": {"program": "VASP, shifted towards our DFT code", "charge": -1, "energy_eV": 1.32}, "HSE06": {"program": "our DFT code", "charge": -1, "energy_eV": 1.21, "by_charge_with_fermi_level_at_valence_band_top_eV": {"−1": 1.86}}, "rev-vdW-DF2": {"program": "VASP, shifted towards our DFT code", "charge": -1, "energy_eV": 1.23}, "agreement": {"on_the_sign": "they agree", "spread_eV": 0.11, "spread_as_percent_of_the_mean_size": 9}}, "explaining_quantities": {"about": "These are for the first supercell, and the charges that came out stable, except those whose energy is only an estimate. Each functional relaxes from the last one's structure, and stops once it's predicted to gain under 8 meV more (16 in r²SCAN, after its first step), so distances may be a few hundredths of an Å off its own minimum, or still the last one's. One k-point can split bonds that should be equal, by as much as 6% for a soft centre in a narrow gap, and so a splitting of that size doesn't show a real distortion. A guest's move off its site may be false too. Orbitals are Kohn–Sham ones at the supercell's one k-point, which misses the band edges, and count from that functional's own valence-band top with no correction for the cell's charge, so they aren't transition levels. The nearest atoms needn't all be bonded.", "host_band_edges_on_r²SCAN+rVV10's_structure_with_the_mean_potentials_aligned": {"r²SCAN+rVV10": {"valence_band_top_eV": 0.0, "conduction_band_bottom_eV": 1.03}, "HSE06": {"valence_band_top_eV": -0.29, "conduction_band_bottom_eV": 1.14}}, "host_static_permittivity_in_r²SCAN_principal_values": [5.9, 14.9, 14.9], "r²SCAN+rVV10": {"moments_and_shares": "within VASP's atomic spheres", "nearest_atoms_of_the_replaced_atom_Å": {"Mo": [2.4, 2.4, 2.4]}, "by_charge": {"-1": {"no_atom_moved_in_this_functional": true, "nearest_atoms_Å": {"Mo": [2.56, 2.56, 2.56], "S": [3.18, 3.18, 3.18, 3.18, 3.18, 3.19]}, "guest_off_its_site_Å": 0.22, "largest_move_of_a_host_atom_Å": 0.03, "the_cell's_moment_μB": 0, "highest_filled_orbital": {"eV": -0.4, "percent_on_the_guest": 6}, "lowest_empty_orbital": {"eV": 1.17, "percent_on_the_guest": 0}}}}, "HSE06": {"moments_and_shares": "Hirshfeld's and Voronoi's, in our DFT code", "nearest_atoms_of_the_replaced_atom_Å": {"Mo": [2.39, 2.39, 2.39]}, "by_charge": {"-1": {"no_atom_moved_in_this_functional": true, "nearest_atoms_Å": {"Mo": [2.55, 2.55, 2.55], "S": [3.18, 3.18, 3.18, 3.18]}, "guest_off_its_site_Å": 0.22, "largest_move_of_a_host_atom_Å": 0.03, "the_cell's_moment_μB": 0, "highest_filled_orbital": {"eV": -0.47, "percent_on_the_guest": 8}, "lowest_empty_orbital": {"eV": 1.59, "percent_on_the_guest": 0}}}}, "DD-RSH-CAM": {"moments_and_shares": "Hirshfeld's and Voronoi's, in our DFT code", "nearest_atoms_of_the_replaced_atom_Å": {"Mo": [2.39, 2.39, 2.39]}, "by_charge": {"-1": {"no_atom_moved_in_this_functional": true, "nearest_atoms_Å": {"Mo": [2.55, 2.55, 2.55], "S": [3.18, 3.18, 3.18, 3.18]}, "guest_off_its_site_Å": 0.22, "largest_move_of_a_host_atom_Å": 0.03, "the_cell's_moment_μB": 0, "highest_filled_orbital": {"eV": -0.45, "percent_on_the_guest": 8}, "lowest_empty_orbital": {"eV": 1.6, "percent_on_the_guest": 0}}}}}, "structure": {"host": {"relaxed_in": "r²SCAN+rVV10", "relaxed_by": "our DFT code", "cell": {"a": 3.175, "c": 18.585}, "sites": [["Mo", "3a", 0, 0, 0], ["S", "3a", 0, 0, 0.2497], ["S", "3a", 0, 0, 0.417]], "starting_structure": "a measured one from the Crystallography Open Database"}, "defect_in_r²SCAN+rVV10": {"supercell_vectors_Å": [[6.351, -3.667, -6.195], [0.0, 7.333, -6.195], [6.351, 3.667, 6.195]], "the_16_nearest_atoms_from_the_guest_by_charge_Å": {"-1": [["Mo", -1.6, 0.93, -1.77], ["Mo", 1.6, 0.93, -1.77], ["Mo", 0.0, -1.85, -1.78], ["S", -3.17, 0.0, -0.21], ["S", 3.17, 0.0, -0.21], ["S", 1.59, -2.75, -0.22], ["S", -1.59, -2.75, -0.22], ["S", -1.58, 2.75, -0.21], ["S", 1.59, 2.75, -0.21], ["S", 0.0, 0.0, -3.29], ["S", 0.0, -1.83, 2.86], ["S", 1.59, 0.92, 2.86], ["S", -1.59, 0.92, 2.87], ["Mo", -3.18, -1.84, -1.77], ["Mo", 3.18, -1.84, -1.76], ["Mo", 0.0, 3.68, -1.76]]}}}, "notes": {"on all the methods": ["Charges from +1 to −1 were calculated, in a supercell of 48 atoms whose images lie 9.6 Å apart. There, at one mean-value k-point, away from Γ, VASP relaxed 28 defect structures with PBEsol, and then, with r²SCAN+rVV10, the best at each charge that the defect held. A relaxation stops, often at its first step in the second functional, once it is predicted to gain under 4 meV more in the first or 8 meV in the second (16 after its first step), and that gain is counted. One that runs out of steps may have up to 50 meV left. The size correction (after Kumagai and Oba) uses a static permittivity of 5.9 to 14.9 by axis. That correction takes the crystal as uniform, and served for the search's comparisons of sites, structures and spins in PBEsol and r²SCAN+rVV10, and for relaxation energies. For the formation energies and levels it was then replaced, in each functional and supercell, by a like correction for a Gaussian charge in a stack of dielectric slabs, one for each layer, with 0.7 Å of vacuum between them and the same overall permittivities. That includes a dipole across the nearest gap between layers, whose size was matched to the far atoms' potentials. None of the tests against measurements used the slabs. Of the structures in PBEsol, 8 began from random distortions on the reported site, at charges of 0 and −1. Where PBEsol left other forms near the best there, the lowest few were relaxed in r²SCAN+rVV10 too. That stage found no clearly lower state that is counted. Each of two sites of S had its own search through the charges. The numbers here are for the site S2, on which the defect costs least in r²SCAN+rVV10, to within 0.05 eV, at a charge of −1.", "Each layer's mean position in its plane was held, since in a supercell one defect can make whole layers slide, as it couldn't in a large crystal.", "The levels on the other site are only for information, and are from r²SCAN+rVV10's energies in the first supercell, counted from HSE06's valence-band top. On S1 it costs 0.01 eV more in mid-gap, and has (0/−1) shallow, about 0.083 eV from the valence-band top by a hydrogen-like model.", "Only the nearest neighbours are listed, so longer bonds may be left out.", "An element's sites are numbered in the order in which the structure lists them.", "Every value leaves out spin–orbit coupling, which in r²SCAN+rVV10 narrows the host's gap by 0.03 eV (3%).", "The host was relaxed with its symmetry kept. On a coarser k-mesh that both codes took, VASP's gap with the supercell's PAW files differs from our DFT code's in HSE06 by +0.014 eV (+1.0%), and in DD-RSH-CAM by +0.005 eV (+0.4%).", "DD-RSH-CAM's share of exact exchange comes from the electronic permittivity in r²SCAN, and wasn't made self-consistent. Fitted to the screening in the random-phase approximation on r²SCAN's bands, its inverse range is 1.39 Å⁻¹.", "The search can still miss a lower structure. In 91 settled defects of a random sample, twelve further random starting structures at each charge that they held lowered the least energy at some Fermi level by over 0.1 eV in 11, in r²SCAN's first supercell. The median of those falls was 0.4 eV (17% of the gap), and the largest 1.9 eV. Counting unstable charges too, 27 of 424 states fell by over 0.1 eV. This record's values include no such further random structures.", "To scale any error here, 0.1 eV is 7% of this crystal's gap in HSE06. The tests and other runs of ours that the methods' notes cite mostly used earlier builds of the programs."], "on r²SCAN+rVV10": ["Aligned by the mean electrostatic potential, HSE06's valence-band top lies 0.29 eV below r²SCAN+rVV10's, and its conduction-band bottom 0.11 eV above r²SCAN+rVV10's, whose gap is 1.03 eV with the supercell's settings. Unless it is said below, a deep level stays put while those edges move, so its depth changes by that edge's shift.", "With r²SCAN+rVV10, VASP also relaxed the states that are stable or nearly so in a larger supercell, of 96 atoms whose images lie 12.7 Å apart, and corrected them likewise. That changed their energies by −0.01 eV at −1. In that cell they and the perfect crystal were last relaxed with four k-points in place of one, which by itself changed their energies by up to 0.01 eV. The results include those changes, while the structures are the first cell's. Any other charge takes the change of the nearest one that was repeated. Counting from the valence-band top, the first cell alone gave (0/−1) shallow, about 0.083 eV from the valence-band top by a hydrogen-like model.", "The level (0/−1) is shallow: no deeper state of its hole was found by a search that began in PBEsol, and a hydrogen-like model with a calculated band mass of 0.74 free-electron masses binds it by roughly 0.083 eV.", "At a charge of −1, it has 3 Mo at 2.56 Å, where S had 3 Mo at 2.40 Å.", "With the Fermi level at the valence-band top, the formation energy is 1.75 eV at a charge of +1. By these runs that charge is never stable, and in a larger cell the defect may not keep it.", "With the Fermi level less than 0.43 eV below the conduction-band bottom its energy is below zero, so it would form until it had pushed the Fermi level back.", "The chemical potentials rest on energies at 0 K in r²SCAN+rVV10, by our DFT code, of the elements, the host and any competing phases, each relaxed within its symmetry and searched for lower magnetic states in small cells. Those phases were picked from lists of known and predicted crystals by earlier calculations and learned potentials' estimates, so one may have been missed. Unmeasured cells that seem to be only the host with a little of the guest weren't counted.", "The formation energy depends only on the difference between the two chemical potentials, and other pairs may give the same."], "on HSE06": ["Our DFT code then relaxed the perfect cell and three of the defect's structures in HSE06, on the same lattice but without dispersion forces. The perfect cell's atoms moved by up to 0.02 Å, which gained 0.12 eV, and the defect's structures were given the same moves beforehand. The valence-band top and the gap of 1.30 eV are HSE06's by our DFT code for the crystal's own cell, whose atoms were relaxed likewise, but on a k-mesh and with its symmetry kept. That narrowed the gap by 0.13 eV.", "At each structure's end our DFT code searched for a lower electronic state, with the net spin free. The atoms were held in that search, so it can miss a state that is lower only once they have moved. For the states that count it found none more than 0.03 eV lower.", "With r²SCAN+rVV10, VASP also relaxed the states that are stable or nearly so in a larger supercell, of 96 atoms whose images lie 12.7 Å apart, and corrected them likewise. That changed their energies by −0.01 eV at −1. In that cell they and the perfect crystal were last relaxed with four k-points in place of one, which by itself changed their energies by up to 0.01 eV. HSE06 wasn't run in that cell, and its energies at those charges are given the same changes. Any other charge takes the change of the nearest one that was repeated.", "As the Fermi level rises through the gap, the defect's charge goes from 0 to −1. (0/−1) is shallow: no deeper state of its hole was found, and a hydrogen-like model with a calculated band mass of 0.74 free-electron masses binds it by roughly 0.083 eV. No positive state was found to be stable in the gap (though the crossing (+1/−1) lies only 0.31 eV inside the valence band).", "Counting from the valence-band top, the study from r²SCAN+rVV10's energies, in HSE06's gap of 1.43 eV on r²SCAN's structure, has (0/−1) shallow, about 0.083 eV from the valence-band top by a hydrogen-like model.", "At a charge of −1, it has 3 Mo at 2.55 Å, where S had 3 Mo at 2.39 Å.", "The defect's own relaxation in HSE06 gained 0.00 eV at +1, 0.00 eV at 0 and 0.00 eV at −1.", "A shallow level's depth isn't the hybrid's own, since the model takes the mass and permittivity that the study in r²SCAN used."], "on DD-RSH-CAM": ["Our DFT code then relaxed the perfect cell and three of the defect's structures in DD-RSH-CAM, on the same lattice but without dispersion forces. The perfect cell's atoms moved by up to 0.02 Å, which gained 0.13 eV, and the defect's structures were given the same moves beforehand. The valence-band top and the gap of 1.32 eV are DD-RSH-CAM's by our DFT code for the crystal's own cell, whose atoms were relaxed likewise, but on a k-mesh and with its symmetry kept. That narrowed the gap by 0.13 eV. DD-RSH-CAM's share of exact exchange falls from 100% at short range to 8% at long range, which is the inverse of the crystal's electronic permittivity, and is half way between at 0.3 Å. Where a band edge is made of d levels whose shell isn't full, DD-RSH-CAM's gap can be far too wide: by 1 to 3 eV in the monoxides from MnO to NiO (Liu et al., 2020, J. Phys.: Condens. Matter 32, 015502). In our tests it is 0.7 eV too wide in TiO₂, whose shell is empty, and in LiCoO₂, whose cobalt has no moment, it is 6.5 eV where HSE06 gives 4.2.", "At each structure's end our DFT code searched for a lower electronic state, with the net spin free. The atoms were held in that search, so it can miss a state that is lower only once they have moved. For the states that count it found none more than 0.03 eV lower.", "With r²SCAN+rVV10, VASP also relaxed the states that are stable or nearly so in a larger supercell, of 96 atoms whose images lie 12.7 Å apart, and corrected them likewise. That changed their energies by −0.01 eV at −1. In that cell they and the perfect crystal were last relaxed with four k-points in place of one, which by itself changed their energies by up to 0.01 eV. DD-RSH-CAM wasn't run in that cell, and its energies at those charges are given the same changes. Any other charge takes the change of the nearest one that was repeated.", "As the Fermi level rises through the gap, the defect's charge goes from 0 to −1. (0/−1) is shallow: no deeper state of its hole was found, and a hydrogen-like model with a calculated band mass of 0.74 free-electron masses binds it by roughly 0.083 eV. No positive state was found to be stable in the gap (though the crossing (+1/−1) lies only 0.26 eV inside the valence band).", "Counting from the valence-band top, the study from r²SCAN+rVV10's energies, in HSE06's gap of 1.4 eV, has (0/−1) shallow, about 0.083 eV from the valence-band top by a hydrogen-like model.", "At a charge of −1, it has 3 Mo at 2.55 Å, where S had 3 Mo at 2.39 Å.", "The defect's own relaxation in DD-RSH-CAM gained 0.00 eV at +1, 0.00 eV at 0 and 0.00 eV at −1.", "A shallow level's depth isn't the hybrid's own, since the model takes the mass and permittivity that the study in r²SCAN used."]}, "run_times": ["HSE06 single point, with a search for lower states, in our DFT code (48 atoms): 139 s on 8 vCPUs (AMD EPYC).", "HSE06 relaxation, with a search for lower states, in our DFT code, 4 runs (48 atoms): 68 to 970 s each on 8 vCPUs (AMD EPYC, Intel Xeon).", "HSE06 band edges of the host in our DFT code (3 atoms): 7 s on 16 vCPUs (AMD EPYC).", "HSE06 relaxation of the host's own cell in our DFT code (3 atoms): 12 s on 8 vCPUs (AMD EPYC).", "HSE06 band edges of the host in our DFT code (3 atoms): 26 s on 8 vCPUs (Intel Xeon).", "DD-RSH-CAM single point, with a search for lower states, in our DFT code (48 atoms): 165 s on 8 vCPUs (AMD EPYC).", "DD-RSH-CAM relaxation, with a search for lower states, in our DFT code, 4 runs (48 atoms): 103 to 557 s each on 8 vCPUs (AMD EPYC, Intel Xeon).", "DD-RSH-CAM band edges of the host in our DFT code (3 atoms): 7 s on 16 vCPUs (AMD EPYC).", "DD-RSH-CAM relaxation of the host's own cell in our DFT code (3 atoms): 15 s on 8 vCPUs (Intel Xeon).", "DD-RSH-CAM band edges of the host in our DFT code (3 atoms): 17 s on 8 vCPUs (Intel Xeon).", "HSE06 single point of a reference in our DFT code, 2 runs (2 to 32 atoms): 28 to 44 s each on 8 vCPUs (AMD EPYC).", "r²SCAN+rVV10 single point, with a search for lower states, in our DFT code, 2 runs (48 atoms): 67 to 71 s each on 8 vCPUs (AMD EPYC).", "r²SCAN+rVV10 single point of a reference in our DFT code, 2 runs (2 to 32 atoms): 7 to 9 s each on 8 vCPUs (Intel Xeon)."]}